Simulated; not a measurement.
{"material": "amorphous La₄₄W₃₀Nb₂₆ oxide", "family": "optical oxide films and glasses", "design": {"base": "La", "second": "Nb", "second_percent": 26, "third": "W", "third_percent": 30, "fourth": null, "fourth_percent": 0}, "nominal_atomic_percent": {"La": 13.71, "Nb": 8.1, "O": 68.85, "W": 9.35}, "method": "The learned potential PET-MAD-S 1.6 cooled 6 melts of about 100 atoms (starting temperature 3900 to 4500 K) at 85 to 98 K/ps, with its pressure corrected to DFT's, to 45% of their starting temperature, and then to 300 K in a few ps. r²SCAN+rVV10 then relaxed each glass's atoms and volume at 0 K. Springs kept the hot anions from pairing. So fast a quench leaves more disorder than a real glass has, and the composition may really crystallise or unmix. VASP then calculated the cells in r²SCAN+rVV10 at one k-point, without spin. A cell counts as relaxed if no force is over 0.15 eV/Å. A learned potential proposes how the ions follow a strain or a field, and directions in which it slides are pinned. That can leave one cell's modulus a fifth too high. The moduli are Voigt's averages, an upper bound. Neighbours are counted within 1.32 times the cation's usual distance to its three nearest anions, and their means are over the cations. The mean bond length averages each kind of bond's median. The formation energy is from the elements' crystals and molecules, whose runs had their own cutoff and k-meshes, with no correction. The electrons' responses are plain r²SCAN's. The spectrum is of independent electrons on a finer mesh, with the empty bands raised by HSE06's shift. Tauc's line is fitted where α is 30,000 to 200,000 per cm, and no gap is given where it ends well below the cells' lowest transitions. The index is at 633 nm, from ε∞ in a finite field, with that spectrum's dispersion.", "check_against_measurements": {"summary": "Against measurements on dense films and bulk glasses of oxides and oxynitrides, this method's mean error, and its root-mean-square error in a change, were: density 1% low and 5% (45 cases); Young's modulus 18% low and 21% (29 cases); index 1% high and 3% (34 cases); dielectric constant κ 3% low and 37% (76 cases); Tauc gap 13% low and 23% (31 cases, and 1 with no value). Over amorphous materials of all sorts, they were 1% high and 2% for 50 bond lengths, and 1% high and 13% for 53 coordination numbers. No formation energy or thermal conductivity was compared.", "properties": {"density": {"bar": "met", "least_change_taken_as_resolved": "12%"}, "Young's modulus": {"bar": "missed, with an error in a change of 21% (23% among films), against a bar of 11% and 64% for predicting no change", "least_change_taken_as_resolved": "26%"}, "refractive index": {"bar": "missed, with an error in a change of 4.1% among films, against a bar of 3.5% and 19% for predicting no change", "least_change_taken_as_resolved": "7%"}, "dielectric constant κ": {"bar": "missed, with an error in a change of 37% (45% among films), against a bar of 15% and 90% for predicting no change", "least_change_taken_as_resolved": "57%"}, "Tauc gap": {"bar": "missed, with an error in a change of 23%, against a bar of 9% and 39% for predicting no change", "least_change_taken_as_resolved": "26%"}, "mean bond length": {"bar": "missed, with an error in a change of 2.7% among films, against a bar of 2% and 22% for predicting no change", "least_change_taken_as_resolved": "4%"}, "mean coordination number": {"bar": "missed, with an error in a change of 13% (15% among films), against a bar of 10% and 69% for predicting no change", "least_change_taken_as_resolved": "17%"}}}, "known_limit": "In the comparison with measurements, five of nine films with much La or Zr had a calculated κ of 1.6 to 1.8 times the measured one, though two of LaLuO₃ had a third too little. So a rise in κ that comes from adding either may not be real.", "density_g_per_cm3": {"mean": 5.882, "standard_error": 0.022, "cells": 6}, "youngs_modulus_gpa": {"mean": 55.577, "standard_error": 1.803, "cells": 6}, "refractive_index": {"mean": 2.009, "standard_error": 0.008, "cells": 4}, "static_dielectric_constant": {"mean": 17.234, "standard_error": 0.508, "cells": 4}, "tauc_gap_ev": {"mean": 4.584, "standard_error": 0.025, "cells": 4}, "mean_coordination": {"mean": 6.277, "standard_error": 0.056, "cells": 6}, "mean_bond_length_angstrom": {"mean": 2.216, "standard_error": 0.007, "cells": 6}, "formation_energy_ev_per_atom": {"mean": -3.068, "standard_error": 0.007, "cells": 6}, "reuss_lower_bound_on_youngs_modulus_gpa": 42.201, "neighbours": {"La": {"O": {"number": 7.687, "median_distance_angstrom": 2.497}}, "Nb": {"O": {"number": 5.469, "median_distance_angstrom": 1.951}}, "O": {"La": {"number": 1.537, "median_distance_angstrom": 2.497}, "Nb": {"number": 0.646, "median_distance_angstrom": 1.951}, "W": {"number": 0.66, "median_distance_angstrom": 1.821}}, "W": {"O": {"number": 4.893, "median_distance_angstrom": 1.821}}}, "spectrum": {"note": "Near and below the gap it includes the defect states that so fast a quench leaves.", "photon_energy_ev": [3.6, 4.1, 4.6, 5.1, 5.6, 6.1, 6.6, 7.1, 7.6], "epsilon_2": [0.0, 0.0, 0.035, 0.642, 2.057, 3.724, 4.826, 4.783, 4.355]}, "notes_on_the_results": {"remarks": ["Cell 2's response to a field is kept, but is doubtful. ", "Cell 3's response to a field is kept, but is doubtful. ", "HSE06's highest filled and lowest empty levels at Γ, which may be a defect's, lie 4.60, 4.21, 4.53, 4.45 eV apart in the cells. It puts the six levels on each side of the gap 1.07 eV further apart, on average, than r²SCAN does.", "Tauc's line is fitted to the cells' mean r²SCAN spectrum of independent electrons, raised by that much, where α is 30,000 to 200,000 cm⁻¹. α first reaches 10,000 cm⁻¹ at 4.80 eV and 100,000 cm⁻¹ at 5.25 eV.", "The cells' own indices are 1.987, 2.015, 2.012, 2.024, and those cells' mean density is 5.876 g/cm³."]}, "run_times": ["melt and quench on the learned potential PET-MAD-S 1.6 (with VASP's single points, to correct its pressure), 6 runs (99 to 103 atoms): 7,924 to 17,764 s each on 4 vCPUs (AMD EPYC).", "r²SCAN+rVV10 relaxation in VASP, 6 runs (99 to 103 atoms): 3,011 to 10,565 s each on 16 vCPUs (AMD EPYC).", "r²SCAN response to a field in VASP, 4 runs (99 to 103 atoms): 4,484 to 6,219 s each on 16 vCPUs (AMD EPYC, Intel Xeon).", "r²SCAN+rVV10 force constants in VASP, 4 runs (99 to 103 atoms): 1,278 to 1,511 s each on 16 vCPUs (AMD EPYC).", "r²SCAN+rVV10 elastic constants in VASP, 6 runs (99 to 103 atoms): 1,664 to 3,647 s each on 16 vCPUs (AMD EPYC, Intel Xeon).", "HSE06 levels in VASP, 4 runs (99 to 103 atoms): 450 to 603 s each on 16 vCPUs (AMD EPYC).", "r²SCAN optical spectrum in VASP, 4 runs (99 to 103 atoms): 1,017 to 1,688 s each on 16 vCPUs (AMD EPYC, Intel Xeon).", "a step, with no result, 2 runs: 9,551 to 10,536 s each on 16 vCPUs (AMD EPYC, Intel Xeon)."]}